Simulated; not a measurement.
{"formula": "YNiSb", "space_group": "P6_3/mmc", "property": "electric field gradients and quadrupole couplings", "method": {"name": "r²SCAN", "program": "our DFT code", "known_error": "In our tests on 74 crystals, 83 quadrupole couplings of various elements lay typically 10% from the measured ones, and within 25% four times in five, though small ones can be far off."}, "notes": ["The gradients are for atoms at rest. Vzz is the tensor's principal value of largest size. A coupling is the size of eQVzz/h, for the isotope's tabulated quadrupole moment Q (Stone, IAEA, INDC(NDS)-0833, 2021).", "Spin–orbit coupling is left out, which can move the gradients at and beside Sb. In our tests it moved some heavy elements' by next to nothing, and Bi's in Bi₂Se₃ by over half.", "The gradient at Ni is less sure than the known error says. In our repeats of gradients over 0.3 × 10²¹ V/m² that passed our other checks, our DFT code's and VASP's sizes differed by over a quarter at 17 of 48 sites of Ni and 12 of 44 of Ir, against 4% of all others."], "caution": "Some of these results are doubtful; see the notes after them.", "structure": {"cell": {"a": 4.293, "c": 7.922}, "sites": [["Y", "2a", 0, 0, 0], ["Ni", "2c", "1/3", "2/3", 0.25], ["Sb", "2d", "1/3", "2/3", 0.75]], "relaxed_in": "r²SCAN", "starting_structure": "a calculated one from the Open Quantum Materials Database"}, "values": {"sites": {"Y": {"Vzz_1e21_V_per_m2": -0.78, "asymmetry": 0.0}, "Ni": {"Vzz_1e21_V_per_m2": 2.65, "asymmetry": 0.0, "isotope": "61Ni", "quadrupole_coupling_size_MHz": 10.4, "highest_NQR_line_MHz": 5.18}, "Sb": {"Vzz_1e21_V_per_m2": 0.97, "asymmetry": 0.0, "Vzz_axis": "along c", "isotope": "121Sb", "quadrupole_coupling_size_MHz": 12.7, "highest_NQR_line_MHz": 3.81}}}, "ground_state": {"method": "r²SCAN", "program": "our DFT code", "energy_above_hull_meV_per_atom": 91, "magnetic_order": "none"}, "notes_on_the_results": {"notes": ["By Löwdin's projections, Sb's p orbital along the axis of Vzz holds 1.37 electrons, and the two across it 1.30 each on average. These counts move charge from anions to cations, so they compare only between sites with like neighbours, and to about 0.03 electron. In our tests an imbalance of under 0.2 electron followed the gradient poorly.", "At Y and Ni, a coarser mesh of k-points may change the gradient by up to a quarter, or by 0.04 × 10²¹ V/m² where it is small.", "The remaining notes are on the crystal's structure and ground state.", "The crystal lies 91 meV per atom above another structure of this formula, a measured one (COD 1523479) in space group F-43m."]}, "run_times": {"this_property": ["Our DFT code, r²SCAN single point with electric field gradients (6 atoms, 3,971 k-points): 19 s on 16 vCPUs (Intel Xeon).", "Our DFT code, r²SCAN single point with electric field gradients (6 atoms, 1,800 k-points): 35 s on 4 vCPUs (Intel Xeon).", "Our DFT code, r²SCAN single point (6 atoms, 1,008 k-points): 29 s on 4 vCPUs (Intel Xeon).", "Together these used 9.3 vCPU-minutes."]}}